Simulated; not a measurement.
{"formula": "Sr2YPd3Sb4", "space_group": "P-4m2", "property": "electric field gradients and quadrupole couplings", "method": {"name": "r²SCAN+rVV10", "program": "our DFT code", "known_error": "In our tests on 74 crystals, 83 quadrupole couplings of various elements lay typically 10% from the measured ones, and within 25% four times in five, though small ones can be far off."}, "notes": ["The gradients are for atoms at rest. Vzz is the tensor's principal value of largest size. A coupling is the size of eQVzz/h, for the isotope's tabulated quadrupole moment Q (Stone, IAEA, INDC(NDS)-0833, 2021). A site's number counts its element's sites in the structure's order.", "Spin–orbit coupling is left out, which can move the gradients at and beside Sb. In our tests it moved some heavy elements' by next to nothing, and Bi's in Bi₂Se₃ by over half."], "caution": "Some of these results are doubtful; see the notes after them.", "values": {"sites": {"Sr": {"Vzz_1e21_V_per_m2": 2.42, "asymmetry": 0.36, "isotope": "87Sr", "quadrupole_coupling_size_MHz": 17.9, "highest_NQR_line_MHz": 2.94}, "Y": {"Vzz_1e21_V_per_m2": 0.24, "asymmetry": 0.0}, "Pd1": {"Vzz_1e21_V_per_m2": -0.74, "asymmetry": 0.0, "isotope": "105Pd", "quadrupole_coupling_size_MHz": 11.8, "highest_NQR_line_MHz": 3.55}, "Pd2": {"Vzz_1e21_V_per_m2": -5.42, "asymmetry": 0.28, "isotope": "105Pd", "quadrupole_coupling_size_MHz": 86.5, "highest_NQR_line_MHz": 25.6}, "Sb1": {"Vzz_1e21_V_per_m2": -24.0, "asymmetry": 0.0, "Vzz_axis": "along c", "isotope": "121Sb", "quadrupole_coupling_size_MHz": 315, "highest_NQR_line_MHz": 94.4}, "Sb2": {"Vzz_1e21_V_per_m2": -26.5, "asymmetry": 0.0, "Vzz_axis": "along c", "isotope": "121Sb", "quadrupole_coupling_size_MHz": 348, "highest_NQR_line_MHz": 104}, "Sb3": {"Vzz_1e21_V_per_m2": -19.3, "asymmetry": 0.67, "Vzz_axis": "at right angles to c", "isotope": "121Sb", "quadrupole_coupling_size_MHz": 254, "highest_NQR_line_MHz": 70.8}}}, "structure": {"cell": {"a": 4.58, "c": 11.986}, "sites": [["Sr", "2g", 0, 0.5, 0.2669], ["Y", "1a", 0, 0, 0], ["Pd", "1b", 0.5, 0.5, 0], ["Pd", "2g", 0, 0.5, 0.6203], ["Sb", "1c", 0.5, 0.5, 0.5], ["Sb", "1d", 0, 0, 0.5], ["Sb", "2g", 0, 0.5, 0.8451]], "relaxed_in": "r²SCAN+rVV10", "starting_structure": "a calculated one from the Alexandria database"}, "ground_state": {"method": "r²SCAN+rVV10", "program": "our DFT code", "energy_above_hull_meV_per_atom": 97, "magnetic_order": "none"}, "notes_on_the_results": {"notes": ["By Löwdin's projections, Sb1's p orbital along the axis of Vzz holds 1.32 electrons, and the two across it 1.03 each on average; Sb2's p orbital along the axis of Vzz holds 1.33 electrons, and the two across it 1.02 each on average; Sb3's p orbital along the axis of Vzz holds 1.37 electrons, and the two across it 1.25 each on average. These counts move charge from anions to cations, so they compare only between sites with like neighbours, and to about 0.03 electron. In our tests such counts followed large changes of a gradient, but not always those of about 10%.", "The gradient at Pd1 and Pd2 is what is left of large parts that cancel. In our repeats of gradients over 0.3 × 10²¹ V/m² that passed our other checks, our DFT code's and VASP's sizes differed by over a quarter at 3 of 36 sites of Pd and 12 of 55 of Pt.", "At Sr, Y, Pd1 and Pd2, a coarser mesh of k-points may change the gradient by up to a quarter, or by 0.04 × 10²¹ V/m² where it is small."]}, "run_times": {"this_property": ["Our DFT code, r²SCAN+rVV10 single point with electric field gradients, 2 runs (10 atoms): 18 s (1,568 k-points) and 28 s (768 k-points) on 16 vCPUs.", "Our DFT code, r²SCAN+rVV10 single point (10 atoms, 384 k-points): 1.7 min on 4 vCPUs (Intel Xeon).", "Together these used 19 vCPU-minutes."]}}